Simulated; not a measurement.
{"material": "Mg₀.₃₁₂₅Zn₀.₆₈₇₅O/Mg₀.₃₇₅Cd₀.₁₂₅Zn₀.₅O on Mg₀.₀₆₂₅Zn₀.₉₃₇₅O(0001)", "family": "junctions of wurtzite nitrides and oxides", "design": {"substrate": "Mg0.0625Zn0.9375O", "face": "0001", "first": "Mg0.3125Zn0.6875O", "second": "Mg0.375Cd0.125Zn0.5O"}, "junction": "Mg₀.₃₁₂₅Zn₀.₆₈₇₅O/Mg₀.₃₇₅Cd₀.₁₂₅Zn₀.₅O on Mg₀.₀₆₂₅Zn₀.₉₃₇₅O(0001)", "substrate": "Mg0.0625Zn0.9375O", "face": "0001", "method": "VASP. Each layer is strained to the substrate's lattice and relaxed in r²SCAN+rVV10. Its band edges are HSE06's, plus the shift that spin–orbit coupling gives the valence edge in r²SCAN. A superlattice of the two, relaxed in r²SCAN, lines them up. An alloy's conduction edge is the centre of its lowest unfolded valley.", "check_against_measurements": {"summary": "Against ten measured wurtzite junctions, all with GaN or ZnO as one side, changes in the barrier for holes were worse than predicting none. That comes from ScAlN on GaN, which missed a second-hand value (Jin et al., 2020, as quoted by Lonergan et al., 2026) by 0.79 eV. Our DFT code gives the same barrier within 0.01, and the cause is unchecked. Scandium was left out of these rules after that was seen. The other nine missed by 0.07 on average, where their measured barriers average only 0.11 and none is over 0.25, so they miss the bar too. Of four barriers for electrons, two came out at about half the measured value, and one at over twice it. Larger barriers are unchecked, and the gaps weren't scored.", "properties": {"barrier for electrons": {"bar": "missed, with only four measured junctions against the six needed, which were 0.18 eV off on barriers that average 0.33", "least_change_taken_as_resolved": "0.35 eV"}, "barrier for holes": {"bar": "missed, with an error in a change of 0.25 eV, or 0.09 without one junction with scandium, where predicting no change has 0.17 and the bar is half of that", "least_change_taken_as_resolved": "0.35 eV"}}, "failed": {"barrier for holes, counting one junction with scandium, which was then left out of the family": "an error in a change of 0.25 eV, against a bar of 0.09 and 0.17 for predicting no change"}}, "limits": "The atoms are at rest and the interfaces abrupt. Each layer is taken as coherent and uniform, whether or not it could be grown so. This method's gaps are mostly too small, by up to about 0.3 eV in cubic III–V compounds, 0.5 in cubic II–VI ones and 0.9 in ZnO, so it can close a narrow gap that is really open. On this polar face the layers' polarisation gives them fields. The barriers are the steps at the interfaces, without those. An alloy's small cell can split its top valence bands without any strain, which lifts its valence edge. The small cell also mixes the valleys, so the conduction edge can lie 0.3 eV above the cell's lowest level, and is then uncertain by about 0.1. The line-up is the mean over two cuts of the alloy's cell, of which the first is shown.", "definition": "A barrier is the step in energy that a carrier meets in passing from the first layer into the second, as the mean of the superlattice's two interfaces. For electrons it is the second layer's conduction edge less the first's, and for holes the first layer's valence edge less the second's.", "barriers_eV": {"HSE06": {"electrons": -0.246, "holes": 0.065}, "HSE06 with spin–orbit coupling": {"electrons": -0.246, "holes": 0.077}}, "alignment_as_calculated": "of type II, with electrons in the second layer and holes in the first, whose edges lie 2.90 eV apart, though its smaller barrier is near enough to zero for the method's error to change the type", "fields_along_0001_in_the_superlattices_layers_MV_per_cm": [1.9, -2.7], "first_layer": {"material": "Mg0.3125Zn0.6875O", "cell": "one special quasirandom structure of 32 atoms", "unstrained_a_by_Vegards_law_A": 3.23, "mean_strain_in_plane_percent": -0.03, "strain_along_growth_axis_percent": -0.41, "mean_tensile_stress_in_plane_GPa": -0.8, "mean_bond_lengths_A": {"Mg–O": 1.957, "Zn–O": 1.972}, "band_gap_eV": {"HSE06": 3.164, "HSE06 with spin–orbit coupling": 3.148}, "HSE06_valleys_above_conduction_edge_eV": {"Γ": [0.0], "U": [4.5, 4.51, 4.5], "M": [5.15, 5.15, 5.14], "K": [6.13]}, "r2SCAN_splitting_of_top_two_valence_bands_by_strain_and_the_cells_low_symmetry_eV": 0.035, "structure_before_relaxing": {"cell_A": [[6.458, 0.0, 0.0], [-3.229, 5.593, 0.0], [0.0, 0.0, 10.42]], "symbols": ["Mg", "O", "Zn", "O", "Mg", "O", "Zn", "O", "Mg", "O", "Zn", "O", "Zn", "O", "Zn", "O", "Zn", "O", "Mg", "O", "Zn", "O", "Zn", "O", "Mg", "O", "Zn", "O", "Zn", "O", "Zn", "O"], "positions_A": [[0.0, 1.864, 1.302], [0.0, 1.864, 3.256], [1.614, 0.932, 3.907], [1.614, 0.932, 0.651], [0.0, 1.864, 6.512], [0.0, 1.864, 8.466], [1.614, 0.932, 9.117], [1.614, 0.932, 5.861], [-1.614, 4.661, 1.302], [-1.614, 4.661, 3.256], [0.0, 3.729, 3.907], [0.0, 3.729, 0.651], [-1.614, 4.661, 6.512], [-1.614, 4.661, 8.466], [0.0, 3.729, 9.117], [0.0, 3.729, 5.861], [3.229, 1.864, 1.302], [3.229, 1.864, 3.256], [4.844, 0.932, 3.907], [4.844, 0.932, 0.651], [3.229, 1.864, 6.512], [3.229, 1.864, 8.466], [4.844, 0.932, 9.117], [4.844, 0.932, 5.861], [1.614, 4.661, 1.302], [1.614, 4.661, 3.256], [3.229, 3.729, 3.907], [3.229, 3.729, 0.651], [1.614, 4.661, 6.512], [1.614, 4.661, 8.466], [3.229, 3.729, 9.117], [3.229, 3.729, 5.861]]}, "structure_after_relaxing": {"cell_A": [[6.458, 0.0, 0.0], [-3.229, 5.593, 0.0], [0.0, 0.0, 10.375]], "symbols": ["Mg", "O", "Zn", "O", "Mg", "O", "Zn", "O", "Mg", "O", "Zn", "O", "Zn", "O", "Zn", "O", "Zn", "O", "Mg", "O", "Zn", "O", "Zn", "O", "Mg", "O", "Zn", "O", "Zn", "O", "Zn", "O"], "positions_A": [[0.003, 1.871, 1.268], [-0.017, 1.858, 3.24], [1.603, 0.934, 3.874], [1.604, 0.926, 0.672], [0.002, 1.864, 6.487], [0.003, 1.86, 8.449], [1.625, 0.933, 9.074], [1.605, 0.938, 5.855], [-1.611, 4.657, 1.267], [-1.619, 4.658, 3.237], [0.006, 3.727, 3.874], [-0.002, 3.727, 0.679], [-1.602, 4.664, 6.463], [-1.608, 4.659, 8.447], [0.004, 3.723, 9.082], [0.006, 3.717, 5.854], [3.219, 1.87, 1.276], [3.228, 1.861, 3.262], [4.837, 0.929, 3.875], [4.849, 0.928, 0.69], [3.238, 1.851, 6.459], [3.236, 1.86, 8.439], [4.845, 0.938, 9.09], [4.862, 0.941, 5.837], [1.609, 4.653, 1.263], [1.609, 4.674, 3.232], [3.213, 3.733, 3.874], [3.229, 3.739, 0.666], [1.608, 4.676, 6.473], [1.616, 4.664, 8.455], [3.234, 3.72, 9.064], [3.228, 3.731, 5.855]]}}, "second_layer": {"material": "Mg0.375Cd0.125Zn0.5O", "cell": "one special quasirandom structure of 32 atoms", "unstrained_a_by_Vegards_law_A": 3.276, "mean_strain_in_plane_percent": -1.43, "strain_along_growth_axis_percent": 0.84, "mean_tensile_stress_in_plane_GPa": -3.7, "mean_bond_lengths_A": {"Cd–O": 2.153, "Mg–O": 1.957, "Zn–O": 1.97}, "band_gap_eV": {"HSE06": 2.983, "HSE06 with spin–orbit coupling": 2.979}, "HSE06_valleys_above_conduction_edge_eV": {"Γ": [0.0], "U": [4.42, 4.38, 4.39], "M": [5.0, 4.99, 4.93], "K": [5.63]}, "r2SCAN_splitting_of_top_two_valence_bands_by_strain_and_the_cells_low_symmetry_eV": 0.043, "structure_before_relaxing": {"cell_A": [[6.458, 0.0, 0.0], [-3.229, 5.593, 0.0], [0.0, 0.0, 10.662]], "symbols": ["Mg", "O", "Zn", "O", "Cd", "O", "Zn", "O", "Zn", "O", "Mg", "O", "Zn", "O", "Cd", "O", "Zn", "O", "Zn", "O", "Mg", "O", "Mg", "O", "Zn", "O", "Zn", "O", "Mg", "O", "Mg", "O"], "positions_A": [[0.0, 1.864, 1.333], [0.0, 1.864, 3.332], [1.614, 0.932, 3.998], [1.614, 0.932, 0.666], [0.0, 1.864, 6.664], [0.0, 1.864, 8.663], [1.614, 0.932, 9.329], [1.614, 0.932, 5.997], [-1.614, 4.661, 1.333], [-1.614, 4.661, 3.332], [0.0, 3.729, 3.998], [0.0, 3.729, 0.666], [-1.614, 4.661, 6.664], [-1.614, 4.661, 8.663], [0.0, 3.729, 9.329], [0.0, 3.729, 5.997], [3.229, 1.864, 1.333], [3.229, 1.864, 3.332], [4.844, 0.932, 3.998], [4.844, 0.932, 0.666], [3.229, 1.864, 6.664], [3.229, 1.864, 8.663], [4.844, 0.932, 9.329], [4.844, 0.932, 5.997], [1.614, 4.661, 1.333], [1.614, 4.661, 3.332], [3.229, 3.729, 3.998], [3.229, 3.729, 0.666], [1.614, 4.661, 6.664], [1.614, 4.661, 8.663], [3.229, 3.729, 9.329], [3.229, 3.729, 5.997]]}, "structure_after_relaxing": {"cell_A": [[6.458, 0.0, 0.0], [-3.229, 5.593, 0.0], [0.0, 0.0, 10.659]], "symbols": ["Mg", "O", "Zn", "O", "Cd", "O", "Zn", "O", "Zn", "O", "Mg", "O", "Zn", "O", "Cd", "O", "Zn", "O", "Zn", "O", "Mg", "O", "Mg", "O", "Zn", "O", "Zn", "O", "Mg", "O", "Mg", "O"], "positions_A": [[-0.001, 1.784, 1.358], [-0.004, 1.847, 3.328], [1.617, 0.93, 3.963], [1.628, 0.901, 0.684], [-0.003, 1.886, 6.712], [-0.002, 1.768, 8.874], [1.673, 0.926, 9.356], [1.731, 0.903, 5.911], [-1.666, 4.65, 1.386], [-1.643, 4.655, 3.344], [-0.006, 3.729, 3.905], [0.0, 3.695, 0.966], [-1.622, 4.671, 6.578], [-1.729, 4.735, 8.554], [0.002, 3.831, 9.462], [0.006, 3.862, 5.868], [3.237, 1.858, 1.321], [3.226, 1.88, 3.288], [4.832, 0.94, 3.974], [4.837, 0.896, 0.672], [3.231, 1.863, 6.655], [3.256, 1.871, 8.647], [4.817, 0.901, 9.361], [4.726, 0.894, 5.923], [1.661, 4.656, 1.405], [1.635, 4.658, 3.361], [3.231, 3.718, 4.024], [3.224, 3.719, 0.603], [1.614, 4.678, 6.579], [1.72, 4.735, 8.543], [3.221, 3.738, 9.274], [3.214, 3.708, 6.0]]}}, "superlattice_before_relaxing": {"cell_A": [[6.458, 0.0, 0.0], [-3.229, 5.593, 0.0], [0.0, 0.0, 31.551]], "symbols": ["Mg", "O", "Zn", "O", "Mg", "O", "Zn", "O", "Mg", "O", "Zn", "O", "Zn", "O", "Zn", "O", "Zn", "O", "Mg", "O", "Zn", "O", "Zn", "O", "Mg", "O", "Zn", "O", "Zn", "O", "Zn", "O", "Mg", "O", "Zn", "O", "Mg", "O", "Zn", "O", "Zn", "O", "Mg", "O", "Mg", "O", "Zn", "O", "Mg", "O", "Zn", "O", "Cd", "O", "Zn", "O", "Zn", "O", "Mg", "O", "Zn", "O", "Cd", "O", "Zn", "O", "Zn", "O", "Mg", "O", "Mg", "O", "Zn", "O", "Zn", "O", "Mg", "O", "Mg", "O", "Mg", "O", "Zn", "O", "Zn", "O", "Mg", "O", "Zn", "O", "Zn", "O", "Zn", "O", "Zn", "O"], "positions_A": [[0.003, 1.871, 1.268], [-0.017, 1.858, 3.24], [1.603, 0.934, 3.874], [1.604, 0.926, 0.672], [0.002, 1.864, 6.487], [0.003, 1.86, 8.449], [1.625, 0.933, 9.074], [1.605, 0.938, 5.855], [-1.611, 4.657, 1.267], [-1.619, 4.658, 3.237], [0.006, 3.727, 3.874], [-0.002, 3.727, 0.679], [-1.602, 4.664, 6.463], [-1.608, 4.659, 8.447], [0.004, 3.723, 9.082], [0.006, 3.717, 5.854], [3.219, 1.87, 1.276], [3.228, 1.861, 3.262], [4.837, 0.929, 3.875], [4.849, 0.928, 0.69], [3.238, 1.851, 6.459], [3.236, 1.86, 8.439], [4.845, 0.938, 9.09], [4.862, 0.941, 5.837], [1.609, 4.653, 1.263], [1.609, 4.674, 3.232], [3.213, 3.733, 3.874], [3.229, 3.739, 0.666], [1.608, 4.676, 6.473], [1.616, 4.664, 8.455], [3.234, 3.72, 9.064], [3.228, 3.731, 5.855], [0.003, 1.871, 11.644], [-0.017, 1.858, 13.616], [1.603, 0.934, 14.25], [1.604, 0.926, 11.047], [-1.611, 4.657, 11.642], [-1.619, 4.658, 13.613], [0.006, 3.727, 14.249], [-0.002, 3.727, 11.054], [3.219, 1.87, 11.651], [3.228, 1.861, 13.637], [4.837, 0.929, 14.25], [4.849, 0.928, 11.065], [1.609, 4.653, 11.638], [1.609, 4.674, 13.608], [3.213, 3.733, 14.25], [3.229, 3.739, 11.041], [-0.001, 1.784, 16.921], [-0.004, 1.847, 18.891], [1.617, 0.93, 19.526], [1.628, 0.901, 16.247], [-0.003, 1.886, 22.276], [-0.002, 1.768, 24.437], [1.673, 0.926, 24.92], [1.731, 0.903, 21.474], [-1.666, 4.65, 16.949], [-1.643, 4.655, 18.907], [-0.006, 3.729, 19.468], [0.0, 3.695, 16.53], [-1.622, 4.671, 22.141], [-1.729, 4.735, 24.117], [0.002, 3.831, 25.025], [0.006, 3.862, 21.431], [3.237, 1.858, 16.884], [3.226, 1.88, 18.851], [4.832, 0.94, 19.537], [4.837, 0.896, 16.235], [3.231, 1.863, 22.218], [3.256, 1.871, 24.211], [4.817, 0.901, 24.924], [4.726, 0.894, 21.486], [1.661, 4.656, 16.968], [1.635, 4.658, 18.924], [3.231, 3.718, 19.587], [3.224, 3.719, 16.166], [1.614, 4.678, 22.142], [1.72, 4.735, 24.106], [3.221, 3.738, 24.837], [3.214, 3.708, 21.563], [-0.001, 1.784, 27.58], [-0.004, 1.847, 29.55], [1.617, 0.93, 30.185], [1.628, 0.901, 26.906], [-1.666, 4.65, 27.608], [-1.643, 4.655, 29.565], [-0.006, 3.729, 30.127], [0.0, 3.695, 27.188], [3.237, 1.858, 27.543], [3.226, 1.88, 29.51], [4.832, 0.94, 30.196], [4.837, 0.896, 26.894], [1.661, 4.656, 27.627], [1.635, 4.658, 29.583], [3.231, 3.718, 30.246], [3.224, 3.719, 26.825]]}, "superlattice_after_relaxing": {"cell_A": [[6.458, 0.0, 0.0], [-3.229, 5.593, 0.0], [0.0, 0.0, 31.551]], "symbols": ["Mg", "O", "Zn", "O", "Mg", "O", "Zn", "O", "Mg", "O", "Zn", "O", "Zn", "O", "Zn", "O", "Zn", "O", "Mg", "O", "Zn", "O", "Zn", "O", "Mg", "O", "Zn", "O", "Zn", "O", "Zn", "O", "Mg", "O", "Zn", "O", "Mg", "O", "Zn", "O", "Zn", "O", "Mg", "O", "Mg", "O", "Zn", "O", "Mg", "O", "Zn", "O", "Cd", "O", "Zn", "O", "Zn", "O", "Mg", "O", "Zn", "O", "Cd", "O", "Zn", "O", "Zn", "O", "Mg", "O", "Mg", "O", "Zn", "O", "Zn", "O", "Mg", "O", "Mg", "O", "Mg", "O", "Zn", "O", "Zn", "O", "Mg", "O", "Zn", "O", "Zn", "O", "Zn", "O", "Zn", "O"], "positions_A": [[0.009, 1.857, 1.243], [-0.017, 1.839, 3.214], [1.603, 0.912, 3.866], [1.607, 0.899, 0.637], [0.006, 1.852, 6.483], [0.008, 1.854, 8.445], [1.625, 0.928, 9.098], [1.609, 0.926, 5.847], [-1.594, 4.625, 1.237], [-1.611, 4.638, 3.207], [0.008, 3.706, 3.872], [0.001, 3.697, 0.585], [-1.597, 4.652, 6.471], [-1.602, 4.652, 8.456], [0.009, 3.714, 9.105], [0.012, 3.703, 5.849], [3.226, 1.835, 1.264], [3.233, 1.839, 3.247], [4.84, 0.907, 3.862], [4.858, 0.9, 0.656], [3.244, 1.84, 6.465], [3.241, 1.85, 8.447], [4.854, 0.93, 9.111], [4.869, 0.93, 5.824], [1.599, 4.618, 1.235], [1.607, 4.654, 3.204], [3.217, 3.717, 3.859], [3.233, 3.709, 0.655], [1.616, 4.666, 6.477], [1.621, 4.656, 8.46], [3.239, 3.713, 9.084], [3.235, 3.719, 5.843], [0.004, 1.872, 11.686], [-0.032, 1.863, 13.653], [1.592, 0.941, 14.296], [1.6, 0.921, 11.073], [-1.609, 4.652, 11.674], [-1.627, 4.665, 13.641], [-0.008, 3.734, 14.302], [-0.002, 3.723, 11.077], [3.222, 1.865, 11.68], [3.22, 1.864, 13.665], [4.823, 0.934, 14.293], [4.857, 0.922, 11.087], [1.607, 4.647, 11.672], [1.595, 4.681, 13.638], [3.203, 3.739, 14.285], [3.229, 3.739, 11.064], [-0.015, 1.874, 16.915], [-0.012, 1.915, 18.884], [1.601, 0.956, 19.492], [1.589, 0.956, 16.275], [0.006, 1.893, 22.273], [-0.0, 1.772, 24.445], [1.68, 0.934, 24.915], [1.733, 0.914, 21.455], [-1.629, 4.68, 16.894], [-1.627, 4.678, 18.875], [-0.016, 3.773, 19.513], [-0.012, 3.729, 16.284], [-1.634, 4.687, 22.134], [-1.734, 4.741, 24.123], [0.003, 3.839, 25.015], [0.014, 3.884, 21.465], [3.224, 1.873, 16.892], [3.221, 1.902, 18.866], [4.836, 0.96, 19.511], [4.847, 0.956, 16.254], [3.234, 1.882, 22.18], [3.257, 1.887, 24.194], [4.812, 0.921, 24.923], [4.736, 0.909, 21.474], [1.6, 4.689, 16.903], [1.601, 4.681, 18.883], [3.219, 3.761, 19.534], [3.212, 3.747, 16.26], [1.625, 4.704, 22.149], [1.724, 4.755, 24.116], [3.216, 3.75, 24.84], [3.207, 3.731, 21.536], [0.004, 1.78, 27.581], [0.001, 1.821, 29.551], [1.616, 0.908, 30.209], [1.631, 0.893, 26.916], [-1.654, 4.642, 27.618], [-1.623, 4.629, 29.592], [0.001, 3.687, 30.155], [0.006, 3.686, 27.188], [3.242, 1.842, 27.556], [3.236, 1.837, 29.54], [4.851, 0.91, 30.229], [4.843, 0.89, 26.9], [1.661, 4.649, 27.634], [1.627, 4.632, 29.604], [3.233, 3.688, 30.237], [3.229, 3.707, 26.84]]}, "run_times": ["r²SCAN+rVV10 relaxation of a strained layer in VASP, 2 runs (32 atoms): 2,171 to 3,640 s each on 16 vCPUs (AMD EPYC).", "r²SCAN and HSE06 levels of a strained layer in VASP, 2 runs (32 atoms): 3,078 to 3,918 s each on 16 vCPUs (AMD EPYC).", "r²SCAN levels of a strained layer, without and with spin–orbit coupling, in VASP, 2 runs (32 atoms): 937 to 1,051 s each on 16 vCPUs (AMD EPYC).", "r²SCAN relaxation of the superlattice in VASP, 2 runs (96 atoms): 1,696 to 2,287 s each on 60 vCPUs (AMD EPYC)."]}